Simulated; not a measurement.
{"formula": "Cu3V2O8", "space_group": "P2_1/c", "property": "dielectric response", "method": {"name": "PBEsol+U (U = 7 eV on Cu and 2.4 eV on V) perturbation theory, at 0 K, in its magnetic order", "program": "dft", "known_error": "In our tests of PBEsol on magnetic insulators, nearly all with a U, the electronic permittivity was typically 17% above the measured one (17 crystals, whose mean errors ran from 5 to 40%), and the static one typically 15% off, mostly too high, and at worst by about 43% (19, many measured at room temperature)."}, "notes": ["The indices and the reflectance, at normal incidence, hold well below the gap and above the vibrations, and the polarisability is by Clausius and Mossotti's relation. A single permittivity is a mean over directions, and the single index and the reflectance follow from the mean electronic permittivity. The principal indices are listed lowest first, and the birefringence is their spread.", "Tensors have x along a and y in the plane of a and b, and a Born tensor is that of the atom at its site's listed position, with a row for each direction of the field. An element's sites are numbered in the structure's order.", "The listed frequencies are harmonic, at Γ and transverse, with each degenerate set given once. Stability away from Γ wasn't calculated.", "The remaining notes are on the crystal's structure and ground state.", "r²SCAN can choose the wrong magnetic order, or give one to a crystal that really has none."], "caution": "The crystal's structure or ground state is in some doubt; see the notes after the results.", "values": {"static_permittivity": 11.2, "electronic_permittivity": 5.58, "ionic_permittivity": 5.62, "refractive_index": 2.36, "principal_refractive_indices": [2.161, 2.454, 2.461], "birefringence": 0.3, "reflectance_below_the_gap": 0.164, "electronic_polarisability_Å3_per_formula_unit": 21.5, "static_permittivity_tensor": [[11.0, 0, 1.3], [0, 10.3, 0], [1.3, 0, 12.3]], "electronic_permittivity_tensor": [[5.95, 0, -0.36], [0, 6.02, 0], [-0.36, 0, 4.77]], "born_charges_e": [{"site": "Cu1", "mean": 2.34, "tensor": [[2.05, -0.25, -0.54], [-0.35, 2.69, -0.44], [-0.84, -0.39, 2.28]]}, {"site": "Cu2", "mean": 2.36, "tensor": [[2.8, 0.12, -0.11], [-0.1, 2.5, 0.06], [0.11, -0.78, 1.78]]}, {"site": "V", "mean": 4.34, "tensor": [[4.54, 0.16, 0.06], [-0.12, 4.59, -0.19], [-0.05, -0.27, 3.9]]}, {"site": "O1", "mean": -2.16, "tensor": [[-2.62, -1.32, -0.59], [-1.48, -2.67, -0.89], [-0.52, -0.49, -1.19]]}, {"site": "O2", "mean": -2.04, "tensor": [[-1.54, 0.61, 1.11], [0.63, -2.32, -1.28], [0.92, -1.35, -2.25]]}, {"site": "O3", "mean": -1.72, "tensor": [[-0.86, -0.65, 0.52], [-0.34, -2.13, 1.33], [0.39, 1.26, -2.16]]}, {"site": "O4", "mean": -1.96, "tensor": [[-3.33, 1.26, -0.72], [1.26, -1.31, 0.49], [-0.42, 0.29, -1.23]]}], "infrared_active_frequencies_cm-1": [88, 91, 107, 121, 129, 137, 145, 165, 176, 188, 209, 211, 227, 243, 245, 254, 268, 277, 289, 331, 332, 355, 367, 379, 397, 422, 438, 440, 462, 487, 493, 678, 703, 749, 767, 817, 848, 882, 900], "permittivity_that_each_adds": [0.01, 0.19, 0.0, 0.38, 0.01, 1.4, 0.03, 0.02, 0.01, 0.06, 0.12, 0.01, 0.16, 0.04, 0.0, 0.29, 0.01, 0.0, 0.06, 0.08, 0.03, 0.07, 0.01, 0.18, 0.08, 0.08, 0.01, 0.07, 0.0, 0.0, 0.1, 0.66, 0.6, 0.45, 0.03, 0.09, 0.15, 0.09, 0.05], "other_optical_frequencies_cm-1": [89, 104, 111, 144, 144, 157, 162, 168, 178, 180, 206, 212, 224, 228, 252, 266, 307, 321, 350, 354, 381, 399, 399, 414, 422, 447, 480, 490, 669, 721, 772, 800, 804, 822, 873, 873], "highest_polar_longitudinal_frequency_cm-1": 933}, "structure": {"cell": {"a": 6.225, "b": 7.925, "c": 6.446, "beta": 110.2}, "sites": [["Cu", "2a", 0, 0, 0], ["Cu", "4e", 0.263, 0.2434, 0.3946], ["V", "4e", 0.2543, 0.6168, 0.1466], ["O", "4e", 0.0242, 0.7374, 0.5475], ["O", "4e", 0.2313, 0.0104, 0.8595], ["O", "4e", 0.2481, 0.0046, 0.4323], ["O", "4e", 0.4939, 0.224, 0.2636]], "relaxed_in": "r²SCAN", "starting_structure": "a measured one from the Crystallography Open Database"}, "ground_state": {"method": "r²SCAN", "program": "dft", "energy_above_hull_meV_per_atom": 1, "magnetic_order": "antiferromagnetic"}, "notes_on_the_results": {"notes": ["Perturbation theory here doesn't take r²SCAN with spin, so the crystal was relaxed again in PBEsol+U, with a U of 7 eV on Cu and 2.4 eV on V. These results are for that crystal, and the structure that is given is the one from which it began. The new cell is 0.2% smaller, and its gap on the k-mesh is 1.65 eV.", "Of the 5.62 that the ions add to the mean permittivity, 1.40 comes from the vibration at 137 cm⁻¹ (kinetic energy 59% Cu, 28% O and 13% V), 0.66 from that at 678 cm⁻¹ (68% O and 31% V) and 0.60 from that at 703 cm⁻¹ (74% O and 25% V). The lowest vibration that adds 0.1 or more is at 91 cm⁻¹ (89% Cu), and adds 0.19. The polar vibrations' mean frequency, weighted by what each adds and taken over inverse squares, is 194 cm⁻¹.", "The lowest optical vibration's kinetic energy is 93% Cu, and the highest one's 76% O and 24% V.", "The structure's symmetry forbids piezoelectricity.", "The remaining notes are on the crystal's structure and ground state.", "Without a U, the gap in r²SCAN of a compound with moments on an open d shell can be several times too narrow."]}, "run_times": {"this_property": ["PBEsol+U single point, 3 runs (26 atoms, spin-polarised): from 15 s (45 k-points) to 35 s (144 k-points) on 16 vCPUs (AMD EPYC), summing to 75 s.", "PBEsol+U search for the lowest filling of the orbitals (26 atoms, 8 k-points, spin-polarised, light settings): 19 s on 4 vCPUs (AMD EPYC).", "PBEsol+U relaxation (26 atoms, 45 k-points, spin-polarised, 8 steps): 79 s on 16 vCPUs (AMD EPYC).", "PBEsol+U single point with band energies, 3 runs (26 atoms, 144 k-points, spin-polarised): from 86 s (bands at 30 k-points) to 1.9 min (bands at 128 k-points) on 16 vCPUs (AMD EPYC), summing to 5.2 min.", "PBEsol+U DFPT Γ-point phonons, permittivity and Born charges with their ground state (26 atoms, 48 k-points, 192-point k-mesh for the field's response in a reduced basis, spin-polarised): 27 min on 32 vCPUs (AMD EPYC).", "Together these used 17 vCPU-hours."]}}